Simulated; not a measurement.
{"formula": "ZrNi2Pt", "space_group": "I-4m2", "property": "electric field gradients and quadrupole couplings", "method": {"name": "r²SCAN", "program": "our DFT code", "known_error": "These runs use's own PAW data, which differ from the ground state's."}, "notes": ["The gradients are for atoms at rest. Vzz is the tensor's principal value of largest size. A coupling is the size of eQVzz/h, for the isotope's tabulated quadrupole moment Q (Stone, IAEA, INDC(NDS)-0833, 2021). A site's number counts its element's sites in the structure's order.", "Spin–orbit coupling is left out, which can move the gradients at and beside Pt. In our tests it moved some heavy elements' by next to nothing, and Bi's in Bi₂Se₃ by over half.", "We haven't compared a gradient at Pt with measurement, so the known error doesn't cover it."], "caution": "Some of these results are doubtful; see the notes after them.", "values": {"sites": {"Zr": {"Vzz_1e21_V_per_m2": -4.68, "asymmetry": 0.0, "isotope": "91Zr", "quadrupole_coupling_size_MHz": 19.9, "highest_NQR_line_MHz": 5.98}, "Ni1": {"Vzz_1e21_V_per_m2": -7.62, "asymmetry": 0.0, "isotope": "61Ni", "quadrupole_coupling_size_MHz": 29.8, "highest_NQR_line_MHz": 14.9}, "Ni2": {"Vzz_1e21_V_per_m2": 1.43, "asymmetry": 0.0, "isotope": "61Ni", "quadrupole_coupling_size_MHz": 5.59, "highest_NQR_line_MHz": 2.8}, "Pt": {"Vzz_1e21_V_per_m2": 8.7, "asymmetry": 0.0, "Vzz_axis": "along c"}}}, "structure": {"cell": {"a": 3.786, "c": 7.912}, "sites": [["Zr", "2a", 0, 0, 0], ["Ni", "2b", 0, 0, 0.5], ["Ni", "2c", 0, 0.5, 0.25], ["Pt", "2d", 0, 0.5, 0.75]], "relaxed_in": "r²SCAN", "starting_structure": "a calculated one from the Alexandria database"}, "ground_state": {"method": "r²SCAN", "program": "our DFT code", "energy_above_hull_meV_per_atom": 77, "magnetic_order": "none"}, "notes_on_the_results": {"notes": ["By Löwdin's projections in our DFT code, Pt's d orbitals hold 8.96 electrons, and dxy + dx²−y² − (dxz + dyz)/2 − dz² is +0.04, with z along the axis of Vzz. These counts move charge from anions to cations, so they compare only between sites with like neighbours, and to about 0.03 electron. A positive imbalance makes Vzz more positive, but uneven p orbitals, which aren't counted, often outweigh it.", "The gradient at Pt is what is left of large parts that cancel.", "The gradient at Ni1 and Ni2 is less sure than the known error says. In our repeats of gradients over 0.3 × 10²¹ V/m² that passed our other checks, our DFT code's and VASP's sizes differed by over a quarter at 17 of 48 sites of Ni, against 4% of the sites of most other elements.", "At Zr, Ni1 and Ni2, a coarser mesh of k-points may change the gradient by up to a quarter, or by 0.04 × 10²¹ V/m² where it is small.", "The remaining notes are on the crystal's structure and ground state.", "The crystal lies 77 meV per atom above another structure of this formula, one built by analogy with a form of ZrPd₂Pt, in space group Cmcm."]}, "run_times": {"this_property": ["Our DFT code, r²SCAN single point with electric field gradients (4 atoms, 18,000 k-points): 2.0 min on 4 vCPUs (Intel Xeon).", "Our DFT code, r²SCAN single point with electric field gradients on a coarser k-mesh as a check (4 atoms, 7,776 k-points): 80 s on 4 vCPUs (Intel Xeon).", "Our DFT code, r²SCAN single point (4 atoms, 3,888 k-points): 73 s on 4 vCPUs (Intel Xeon).", "Together these used 18 vCPU-minutes."]}}